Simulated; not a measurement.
{"molecule": "CF3OO", "what": "The cross section and rate for the ionisation of trifluoromethylperoxyl radical by electrons, with its polarisability, in the gas", "formula": "CF3O2", "smiles": "FC(F)(F)O[O]", "about": "Each species is calculated as one molecule in vacuum, in its lowest form found. Molecules are chosen to fill series, and some have never been made.", "series": ["The ions of the peroxyl radicals XOO, in the gas"], "method": {"structure": "The lowest form found of the neutral, a doublet, from starts that the learned potential OrbMol-v2 proposed. It was relaxed in ωB97X-D3(BJ), in PySCF.", "cross_section": "The binary-encounter-Bethe (BEB) model of Kim and Rudd (Phys. Rev. A 50, 3954), a formula with no fitted constant, on the binding and kinetic energies of Hartree–Fock orbitals from PySCF 2.15.1. Those are in def2-TZVP. The level with the largest share (98%) of the orbital that ωB97X-D3(BJ)'s ion lacks is moved to ωB97M-V's vertical ionisation energy, as is any that lies above that, and the others keep Hartree–Fock's energies, which are often too deep. The rates depend strongly on those levels, so they're rougher than the peak. It's the total over all the ions that a collision gives, but leaves out excitation followed by autoionisation. Orbitals of like energies are listed together.", "on_G₀W₀'s_levels": "The same sum, on ωB97X-D3(BJ)'s orbitals in that basis, with their binding energies from PySCF's G₀W₀ (density-fitted, by analytic continuation), and with no level moved. Each estimates a band of the photoelectron spectrum, without spin–orbit coupling, though beyond about 20 eV a real band often breaks up into satellites. Levels that DFT puts deeper than 40 eV only keep DFT's energies, and are marked so. A level's make-up is Löwdin's, in the free atoms' orbitals. Each spin has levels of its own, which only roughly stand for the ion's multiplets.", "dipole_and_polarisability": "ωB97M-V without its VV10 term, in PySCF, with all electrons in x2c-TZVPPall and diffuse functions. The polarisability is the electronic part alone, from the dipole in small static fields."}, "checks_against_measurements": ["On 13 measured peak cross sections of main-group molecules (etchants, CO2 and halides of Si, Ga, Ge and Sn), BEB on Hartree–Fock's levels is off by a mean of 1.54 Å² (20.6%), and it misses the limits that were set beforehand (20% in values, 50% in their differences, and 85% of those with the right sign). Its mean signed error is -9.8%, and its largest is 3.71 Å². Its differences between related molecules are 38% off, and 10 of the 11 that are clearly not zero have the right sign. On those 13, BEB on G₀W₀'s levels is off by 22.7%, and misses the limits too. On 7 more (alcohols, oxides of nitrogen and C2H2), which are too few to judge, the two are off by 12.5% and 20.6%, or 16.1% and 19.5% with a rough value for SiMe4.", "The rates, and the cross sections away from the peak, aren't checked.", "On 240 measured photoelectron bands up to 20 eV, of 50 small closed-shell molecules with no metal (matched in order), G₀W₀ is off by a mean of 0.24 eV (1.6%) and at most 1.0 eV, which passes the limit of 3% that was set beforehand. On 58 measured first bands of closed shells, many with heavy atoms, G₀W₀ is off by a mean of 0.15 eV (1.3%) and at most 0.5 eV, which passes the limit of 3% that was set beforehand. Radicals' aren't checked.", "On 16 measured polarisabilities (of hydrides, halides, three metallocenes and OsO4), ωB97M-V is off by a mean of 0.31 Å³ (3.6%), which passes the limit of 6% that was set beforehand, as do its trends. It had no case like this one, so this counts as unchecked."], "vertical_ionisation_energy_eV": {"ωB97M-V": 12.11, "PBE0-D3(BJ)": 12.03, "r²SCAN-D4": 11.79, "B2GP-PLYP-D3(BJ)": 12.08, "CCSD(T)": 12.11}, "Hartree–Fock_orbitals_[binding_eV,kinetic_eV,electrons]": [[14.2, 74.3, 1, "moved to the ionisation energy"], [15.2, 78.7, 2], [16.7, 67.4, 1], [18.7, 81.9, 2], [18.7, 95.1, 2], [19.2, 87.0, 4], [19.6, 81.3, 2], [20.3, 84.5, 2], [20.6, 81.0, 2], [21.9, 68.6, 1], [23.6, 71.1, 2], [24.0, 73.5, 4], [26.9, 84.4, 2], [32.1, 79.2, 1], [34.6, 84.9, 1], [42.8, 74.9, 1], [44.4, 77.8, 1], [45.8, 104.6, 4], [48.6, 88.9, 2], [315.4, 436.6, 2], [563.6, 794.6, 4], [717.8, 1013.3, 6]], "BEB_cross_section_Å²": {"15 eV": 0.0714, "20 eV": 0.429, "30 eV": 2.17, "50 eV": 4.56, "70 eV": 5.71, "100 eV": 6.36, "200 eV": 6.07, "500 eV": 4.12, "1000 eV": 2.65}, "its_peak": {"eV": 124, "Å²": 6.46}, "BEB_rate_coefficient_for_Maxwellian_electrons_m³_per_s": {"kT = 2 eV": {"value": 1.3e-17, "with_the_methods'_highest_and_lowest_ionisation_energies": [1.3e-17, 1.5e-17]}, "kT = 3 eV": {"value": 1.9e-16, "with_the_methods'_highest_and_lowest_ionisation_energies": [1.9e-16, 2.1e-16]}, "kT = 5 eV": {"value": 2.3e-15, "with_the_methods'_highest_and_lowest_ionisation_energies": [2.3e-15, 2.4e-15]}, "kT = 10 eV": {"value": 2.1e-14, "with_the_methods'_highest_and_lowest_ionisation_energies": [2.1e-14, 2.1e-14]}}, "on_G₀W₀'s_levels": {"G₀W₀_levels_[binding_eV,kinetic_eV,electrons,make-up]": [[12.3, 74.1, 1, "91% O 2p"], [12.9, 78.6, 2, "94% O 2p"], [15.7, 77.0, 1, "63% O 2p, 37% F 2p"], [16.7, 93.6, 4, "90% F 2p"], [16.9, 91.9, 1, "89% F 2p"], [17.3, 84.3, 3, "72% F 2p, 26% O 2p"], [17.8, 84.6, 3, "78% F 2p"], [18.3, 79.4, 2, "74% F 2p, 22% O 2p"], [18.6, 71.3, 2, "60% O 2p, 34% F 2p"], [21.4, 71.6, 2, "36% O 2p, 32% F 2p"], [21.9, 76.0, 4, "66% F 2p"], [24.3, 88.4, 2, "53% F 2p"], [28.4, 80.2, 1, "52% O 2s, 25% O 2p"], [29.5, 83.5, 1, "59% O 2s, 21% O 2p"], [37.5, 77.3, 1, "70% O 2s"], [38.4, 79.3, 1, "70% O 2s"], [39.5, 104.7, 4, "80% F 2s"], [41.2, 86.5, 2, "62% F 2s, 24% C 2s", "DFT's"], [288.7, 436.0, 2, "100% C 1s", "DFT's"], [526.8, 793.9, 4, "100% O 1s", "DFT's"], [675.9, 1012.8, 6, "100% F 1s", "DFT's"]], "BEB_cross_section_Å²": {"15 eV": 0.147, "20 eV": 0.868, "30 eV": 3.06, "50 eV": 5.76, "70 eV": 6.98, "100 eV": 7.6, "200 eV": 7.08, "500 eV": 4.73, "1000 eV": 3.03}, "its_peak": {"eV": 117, "Å²": 7.66}, "BEB_rate_coefficient_for_Maxwellian_electrons_m³_per_s": {"kT = 2 eV": 2.3e-17, "kT = 3 eV": 3.3e-16, "kT = 5 eV": 3.6e-15, "kT = 10 eV": 2.9e-14}, "agreement": "Its first level, at 12.32 eV, is 2% above ωB97M-V's vertical ionisation energy. Its peak is 19% above that on Hartree–Fock's levels, and its rate at kT = 3 eV is 73% above theirs."}, "in_ωB97M-V": {"dipole_moment_D": 0.73, "mean_polarisability_Å³": 4.05}, "atoms_in_ωB97X-D3(BJ)_Å": "F 0.000 0.000 0.000; C 0.155 -1.083 0.739; F -0.770 -1.132 1.680; F 0.086 -2.156 -0.026; O 1.394 -1.042 1.432; O 2.389 -0.999 0.580", "run_times": ["ωB97X-D3(BJ) relaxations of a neutral species, with its vibrations, and its single points in four functionals and with spin–orbit coupling, and its ions at that structure, its Hartree–Fock orbitals and its dipole in small fields, in PySCF (6 atoms): 475 s on 4 vCPUs (AMD EPYC).", "ωB97X-D3(BJ) single points of a neutral and its cation, with the neutral's Hartree–Fock orbitals and G0W0 levels, in PySCF (6 atoms): 48 s on 4 vCPUs (AMD EPYC)."]}